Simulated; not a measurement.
{"formula": "V12Fe3Ni", "space_group": "Pmmm", "property": "electric field gradients and quadrupole couplings", "method": {"name": "r²SCAN", "program": "our DFT code", "known_error": "In our tests on 74 crystals, none a known magnet or with a U, 83 quadrupole couplings lay typically 10% from the measured ones, but small ones can be far off, and in four salts with nearly degenerate d orbitals Fe's Mössbauer splittings were mostly 1.6 to 3 times too large."}, "notes": ["The gradients are for atoms at rest. Vzz is the tensor's principal value of largest size. A coupling is the size of eQVzz/h, for the isotope's tabulated quadrupole moment Q (Stone, IAEA, INDC(NDS)-0833, 2021). A site's number counts its element's sites in the structure's order.", "The gradient at Ni is less sure than the known error says. In our repeats of gradients over 0.3 × 10²¹ V/m² that passed our other checks, our DFT code's and VASP's sizes differed by over a quarter at 17 of 48 sites of Ni and 12 of 44 of Ir, against 4% of all others.", "The gradients are those of the magnetic state, whose order, uneven filling of the orbitals or slight distortion can give a site a gradient or an asymmetry that the structure's symmetry forbids. Where it makes a site's atoms differ, the largest is given. An NQR line leaves out the hyperfine field of that order, which would split it.", "The remaining notes are on the crystal's structure and ground state.", "r²SCAN puts the magnetic metals Cr, Fe and Co too low in energy beside many of their compounds, so one that has been made can seem unstable, most of all where that element is among its competing phases.", "r²SCAN can give a metal moments that are too large, or that the real one lacks, and can choose the wrong order."], "caution": "Some of these results are doubtful; see the notes after them.", "values": {"sites": {"V1": {"Vzz_1e21_V_per_m2": 4.28, "asymmetry": 0.01, "Vzz_axis": "along b (towards a neighbouring V)", "isotope": "51V", "quadrupole_coupling_size_MHz": 5.38, "highest_NQR_line_MHz": 1.15}, "V2": {"Vzz_1e21_V_per_m2": 3.8, "asymmetry": 0.54, "Vzz_axis": "along b (towards a neighbouring V)", "isotope": "51V", "quadrupole_coupling_size_MHz": 4.78, "highest_NQR_line_MHz": 0.993}, "V3": {"Vzz_1e21_V_per_m2": 4.31, "asymmetry": 0.04, "Vzz_axis": "along c (towards a neighbouring V)", "isotope": "51V", "quadrupole_coupling_size_MHz": 5.42, "highest_NQR_line_MHz": 1.16}, "V4": {"Vzz_1e21_V_per_m2": 4.1, "asymmetry": 0.51, "Vzz_axis": "along c (towards a neighbouring V)", "isotope": "51V", "quadrupole_coupling_size_MHz": 5.15, "highest_NQR_line_MHz": 1.07}, "V5": {"Vzz_1e21_V_per_m2": 4.1, "asymmetry": 0.25, "Vzz_axis": "along a (towards a neighbouring V)", "isotope": "51V", "quadrupole_coupling_size_MHz": 5.15, "highest_NQR_line_MHz": 1.1}, "Fe1": {"Vzz_1e21_V_per_m2": -0.36, "asymmetry": 0.24}, "Fe2": {"Vzz_1e21_V_per_m2": 0.15, "asymmetry": 0.44}, "Ni": {"Vzz_1e21_V_per_m2": -0.45, "asymmetry": 0.54, "isotope": "61Ni", "quadrupole_coupling_size_MHz": 1.75, "highest_NQR_line_MHz": 0.917}}}, "structure": {"cell": {"a": 4.64, "b": 4.642, "c": 9.275}, "sites": [["V", "2m", 0, 0.2499, 0], ["V", "2n", 0, 0.2476, 0.5], ["V", "2s", 0.5, 0, 0.1259], ["V", "2s", 0.5, 0, 0.3748], ["V", "4x", 0.2491, 0.5, 0.2487], ["Fe", "1f", 0.5, 0.5, 0], ["Fe", "2q", 0, 0, 0.2515], ["Ni", "1h", 0.5, 0.5, 0.5]], "relaxed_in": "r²SCAN", "starting_structure": "a guess, made by putting other elements into another crystal's structure, and relaxing or resizing it with learned potentials"}, "ground_state": {"method": "r²SCAN", "program": "our DFT code", "energy_above_hull_meV_per_atom": 5, "magnetic_order": "ferrimagnetic"}, "notes_on_the_results": {"notes": ["By Löwdin's projections, V1's d orbitals hold 4.03 electrons, and dxy + dx²−y² − (dxz + dyz)/2 − dz² is −0.33, with z along the axis of Vzz; V3's d orbitals hold 4.03 electrons, and dxy + dx²−y² − (dxz + dyz)/2 − dz² is −0.31, with z along the axis of Vzz; V5's d orbitals hold 4.04 electrons, and dxy + dx²−y² − (dxz + dyz)/2 − dz² is −0.34, with z along the axis of Vzz. These counts move charge from anions to cations, so they compare only between sites with like neighbours, and to about 0.03 electron. A positive imbalance makes Vzz more positive, but uneven p orbitals, which aren't counted, often outweigh it.", "At Fe1, Fe2 and Ni, a coarser mesh of k-points may change the gradient by up to a quarter, or by 0.04 × 10²¹ V/m² where it is small."]}, "run_times": {"this_property": ["Our DFT code, r²SCAN single point with electric field gradients, 2 runs (16 atoms, spin-polarised): 83 s (900 k-points) and 1.7 min (448 k-points) on 16 vCPUs.", "Our DFT code, r²SCAN single point (16 atoms, 448 k-points, spin-polarised): 55 s on 16 vCPUs (AMD EPYC).", "Together these used 63 vCPU-minutes."]}}